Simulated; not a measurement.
{"formula": "CdI2", "space_group": "P-3m1", "property": "lattice thermal conductivity", "of": {"temperature_K": 600}, "method": {"name": "the phonons' Boltzmann equation with three-phonon, four-phonon and isotope scattering, and wave-like tunnelling between branches, on forces from r²SCAN+rVV10", "program": "The DFT code, phono3py 4.13 and FourPhonon 1.3, with our own scripts for the force constants", "known_error": "In our tests near 300 K, some in PBEsol, crystals that were too anharmonic for this method or had imaginary modes came out at 0.3 to 4 times the measured value."}, "notes": ["An element's sites are numbered in the order in which the structure lists them.", "Wavevectors q are in the reciprocal axes of the conventional cell.", "The values leave out spin–orbit coupling.", "The remaining notes are on the crystal's structure and ground state.", "The gap of a halide in r²SCAN+rVV10 is typically 25 to 35% too narrow, by our tests.", "With spin–orbit coupling a gap in r²SCAN+rVV10 is usually too narrow, so it needn't be nearer the real one than the gap without."], "caution": "Some of these results are doubtful; see the notes after them.", "structure": {"cell": {"a": 4.246, "c": 27.575}, "sites": [["Cd", "1a", 0, 0, 0], ["Cd", "1b", 0, 0, 0.5], ["Cd", "2d", "1/3", "2/3", 0.25], ["I", "2c", 0, 0, 0.1876], ["I", "2d", "1/3", "2/3", 0.4376], ["I", "2d", "1/3", "2/3", 0.6877], ["I", "2d", "1/3", "2/3", 0.9376]], "relaxed_in": "r²SCAN+rVV10", "starting_structure": "a calculated one from the Materials Project"}, "values": {"conductivity_W_per_m_K": null}, "ground_state": {"method": "r²SCAN+rVV10", "program": "dft", "energy_above_hull_meV_per_atom": 0, "magnetic_order": "none"}, "notes_on_the_results": {"notes": ["The conductivity isn't settled, since in displacements as large as thermal motion's at 600 K the cubic forces are 36.1% of the harmonic ones, and we trust force constants of the lattice at rest only up to 30%. The fitted force constants give no imaginary phonon.", "Its phonons' widths are on average 14.8% of their frequencies, where we trust this perturbation theory only up to 8%. Much of the heat would pass by tunnelling between modes, which this method overestimates in a crystal of weakly bound layers, chains or molecules. The solution itself came to 0.50 W/(m K), as a mean over directions. That and the figures below may be far off, and count as no values. In our tests, crystals that were too anharmonic mostly came out at 0.4 to 0.9 times their measured conductivities, but CuI at 4 times. The force constants were fitted to the forces in 90 randomly displaced supercells, with Born charges found by perturbation theory with r²SCAN.", "By direction, the solution came to 0.64 W/(m K) in the plane of a and b, and 0.23 along c. The lowest isn't settled, since much of it is tunnelling between modes, which this method overestimates across weakly bound layers or chains.", "The heat capacity is 1.15 MJ/(m³ K). In displacements as large as classical thermal motion's, the cubic forces are 36% of the harmonic ones. The strongest bonds set that figure, which says little of a loosely held atom. Over all the modes, most of which carry little heat, the phonons' widths are on average 14.8% of their frequencies. Four-phonon collisions make 18% of the scattering of those that carry the heat.", "Half of the heat is carried by phonons below 29 cm⁻¹, and nine tenths below 63, in a spectrum that reaches 150. Half is carried by free paths of over 4.9 nm, in modes that hold 2.6% of the heat capacity. Half is carried by phonons that are faster than 1.4 km/s, and half by those that live longer than 3.2 ps. These medians follow whichever modes still carry the heat, so more scattering can raise them.", "By frequency, in steps of 10 cm⁻¹ from zero, the shares of the heat are 12, 22, 18, 16, 13, 8, 4 and 3%, with 5% above 80. By branch, counted from the lowest at each wavevector, the first 6 carry 10, 9, 7, 5, 10 and 10%, and the other 30 together 48%.", "These are the 8 modes with the largest shares of the heat on this mesh of 675 wavevectors, each with its number of equivalent wavevectors, its frequency, speed and lifetime, and their joint share: branch 5 at q = (1/15, 0, 0), ×6, 17 cm⁻¹, 2.5 km/s, 12 ps, 3.2%; branch 3 at q = (0, 0, 1/3), ×2, 8 cm⁻¹, 1.9 km/s, 70 ps, 2.4%; branch 6 at q = (0, 1/15, 1/3), ×6, 18 cm⁻¹, 2.6 km/s, 9.4 ps, 2.3%; branch 6 at q = (1/15, 0, 1/3), ×6, 18 cm⁻¹, 2.6 km/s, 8.8 ps, 2.2%; branch 2 at q = (1/15, 0, 0), ×6, 9 cm⁻¹, 1.5 km/s, 18 ps, 1.7%; branch 1 at q = (1/15, 0, 1/3), ×6, 9 cm⁻¹, 1.3 km/s, 24 ps, 1.5%; branch 1 at q = (0, 1/15, 1/3), ×6, 9 cm⁻¹, 1.3 km/s, 24 ps, 1.5%; branch 1 at q = (1/15, 0, 0), ×6, 6 cm⁻¹, 1.1 km/s, 24 ps, 1.4%. The modes nearest Γ also stand for the longer waves that the mesh misses, so their shares, and those of the lowest frequencies, depend on the mesh. The four-phonon rates are sampled at random, so the lifetime and share of a mode that is scattered mostly that way can be far off.", "It would be 18% higher without four-phonon scattering, the same with one isotope of each element, and 1% lower by relaxation times, which treat every collision as resisting the flow. Tunnelling between modes gives 24% of it, or 0.12 W/(m K), which is left out of the shares of the heat above. Our own correction for the longest sound waves, which phono3py's mesh samples poorly, gives 6% of the conductivity. In grains of 100 nm, whose walls scatter every phonon, it is 0.46 W/(m K), or 92% as much. That includes 0.12 W/(m K) of tunnelling, which was calculated again with the walls' scattering added to the modes' widths. Of the heat in those grains, tunnelling aside, half is carried below 32 cm⁻¹ and nine tenths below 66, and the lowest three branches carry 24%. Tunnelling isn't calculated again for the mean values without four-phonon scattering and with one isotope of each element, but is held at 0.12 W/(m K).", "By the fitted force constants, the lowest optical mode at Γ is 11 cm⁻¹, moving the atoms mostly perpendicular to c, with 68% of its kinetic energy on I (18% on I4 and 18% on I3) and 32% on Cd (16% on Cd3); and the lowest mode of the waves that double the cell, at A, is 6 cm⁻¹, moving the atoms mostly perpendicular to c, with 69% of its kinetic energy on I (17% on I3 and 17% on I4) and 31% on Cd (16% on Cd3). Under 40 cm⁻¹ the fit can be off by tens of cm⁻¹, and can hide a weak instability. A mode can be low because its atoms are heavy, so these shares needn't show which atom is held most loosely.", "At 600 K its phonons are strongly damped. Heat then also shifts their frequencies, which is left out, and can change the value by a third or more.", "In its harmonic spectrum, by frozen waves, a mode at Γ or on the zone's boundary is too soft, beside the calculation's noise, to be sure of its frequency or that it's real."]}, "run_times": {"this_property": ["Drawing of randomly displaced supercells: 1 s on 4 vCPUs (AMD EPYC).", "r²SCAN+rVV10 single point, 94 runs: from 7 s (36 atoms, 6 k-points) to 43 s (60 atoms, 3 k-points) on 16 vCPUs, summing to 35 min.", "r²SCAN DFPT permittivity and Born charges with their ground state (12 atoms, 49 k-points, further k-points of its own for the field's response): 85 s on 16 vCPUs (Intel Xeon).", "phono3py and FourPhonon, phonon Boltzmann transport with three-phonon scattering and randomly sampled four-phonon processes, after a fit of force constants to given forces (12 atoms, 675 three-phonon q-points): 4.8 min on 16 vCPUs (AMD EPYC).", "Together these used 11 vCPU-hours."]}}